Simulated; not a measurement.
{"formula": "LiO2", "space_group": "Pbca", "property": "dielectric response", "method": {"name": "r²SCAN finite displacements for the vibrations and the Born charges, by forces and Berry phases, and HSE06 perturbation theory for the electronic permittivity, at 0 K, in its magnetic order", "program": "dft", "known_error": "In our tests of this method on magnetic insulators in which HSE06 gave a value, most of them with a U, the electronic permittivity was typically 5% from the measured one (12 crystals, whose mean errors reached 10%), and the static one typically 7% (15, many measured at room temperature, whose mean errors reached 21%)."}, "notes": ["Perturbation theory here doesn't take r²SCAN with spin, so the electronic permittivity is HSE06's, on the same structure.", "The indices and the reflectance, at normal incidence, hold well below the gap and above the vibrations, and the polarisability is by Clausius and Mossotti's relation. A single permittivity is a mean over directions, and the single index and the reflectance follow from the mean electronic permittivity. The principal indices are listed lowest first, and the birefringence is their spread.", "Tensors have x along a and y in the plane of a and b, and a Born tensor is that of the atom at its site's listed position, with a row for each direction of the field.", "The listed frequencies are harmonic, at Γ and transverse, with each degenerate set given once. Stability away from Γ wasn't calculated.", "The remaining notes are on the crystal's structure and ground state.", "Where the moments lie on non-metals, the gap in r²SCAN can be far narrower than a hybrid functional's.", "r²SCAN can choose the wrong magnetic order, or give one to a crystal that really has none."], "caution": "Some of these results are doubtful; see the notes after them.", "structure": {"cell": {"a": 4.797, "b": 4.857, "c": 4.929}, "sites": [["Li", "4a", 0, 0, 0], ["O", "8c", 0.0882, 0.0932, 0.451]], "relaxed_in": "r²SCAN", "starting_structure": "a guess, made by putting other elements into another crystal's structure, and relaxing or resizing it with learned potentials"}, "values": {"static_permittivity": 13.3, "electronic_permittivity": 2.5, "ionic_permittivity": 10.8, "refractive_index": 1.58, "principal_refractive_indices": [1.513, 1.58, 1.647], "birefringence": 0.135, "reflectance_below_the_gap": 0.051, "electronic_polarisability_Å3_per_formula_unit": 2.28, "static_permittivity_tensor": [[5.19, 0, 0], [0, 4.62, 0], [0, 0, 30.0]], "electronic_permittivity_tensor": [[2.5, 0, 0], [0, 2.71, 0], [0, 0, 2.29]], "born_charges_e": [{"site": "Li", "mean": 1.09, "tensor": [[1.14, -0.27, -0.11], [0.11, 1.01, -0.15], [0.13, 0.09, 1.13]]}, {"site": "O", "mean": -0.55, "tensor": [[-0.57, 0.06, 0.03], [0.16, -0.5, -0.02], [-0.04, -0.03, -0.56]]}], "infrared_active_frequencies_cm-1": [95, 134, 136, 182, 182, 199, 248, 250, 296, 387, 396, 407, 419, 434, 437], "permittivity_that_each_adds": [4.22, 5.01, 0.0, 0.0, 0.01, 0.0, 0.03, 0.01, 0.0, 0.14, 0.83, 0.0, 0.49, 0.02, 0.0], "other_optical_frequencies_cm-1": [106, 119, 152, 154, 167, 184, 210, 225, 310, 322, 340, 360, 394, 425, 1169, 1170, 1195, 1233], "highest_polar_longitudinal_frequency_cm-1": 568}, "ground_state": {"method": "r²SCAN", "program": "dft", "energy_above_hull_meV_per_atom": 79, "magnetic_order": "antiferromagnetic", "kind_of_order_is_decided_in_this_method": false}, "notes_on_the_results": {"notes": ["Of the 10.8 that the ions add to the mean permittivity, 5.01 comes from the vibration at 134 cm⁻¹ (kinetic energy 62% Li and 38% O) and 4.22 from that at 95 cm⁻¹ (65% O and 35% Li). The polar vibrations' mean frequency, weighted by what each adds and taken over inverse squares, is 119 cm⁻¹.", "The lowest optical vibration's kinetic energy is 65% O and 35% Li, and the highest one's 100% O.", "Where the gap without exact exchange is narrow or closed, as it is here, HSE06's electronic permittivity can be far off.", "Whether it has a gap depends on its magnetic state, since it is a metal in at least one other that was tried.", "The structure's symmetry forbids piezoelectricity.", "A comparison in PBEsol, on the crystal relaxed again, gave no result. In PBEsol the crystal has no gap, so it screens a steady field completely. That relaxation, and any run in PBEsol with phonons or Berry phases, count in this record's times, but not in its values.", "The remaining notes are on the crystal's structure and ground state.", "The crystal's relaxation began in space group Pa-3 with 12 atoms in the primitive cell, and didn't keep that symmetry.", "Another structure of this formula, one from the Materials Project in space group Pnnm, lies 39 meV per atom below the crystal.", "The magnetic order is undecided, since the lowest states are too close to rank with confidence."]}, "run_times": {"this_property": ["r²SCAN finite-difference Γ-point phonons with their ground state, 2 runs (12 atoms, spin-polarised): 4.3 min (320 k-points) and 14 min (1,296 k-points) on 16 vCPUs (Intel Xeon).", "r²SCAN single point with Berry-phase polarisation, 10 runs (12 atoms, 8×8×8 k-mesh, spin-polarised): 11 to 68 s each on 16 vCPUs, summing to 5.4 min.", "HSE06 single point (12 atoms, 96 k-points, spin-polarised): 33 s on 16 vCPUs (Intel Xeon).", "HSE06 DFPT permittivity and Born charges with their ground state (12 atoms, 96 k-points, further k-points of its own for the field's response, spin-polarised): 3.8 min on 32 vCPUs (Intel Xeon).", "PBEsol single point (12 atoms, 96 k-points, spin-polarised): 7 s on 4 vCPUs (Intel Xeon).", "PBEsol single point (12 atoms, 784 k-points, spin-polarised): 10 s on 16 vCPUs (Intel Xeon).", "PBEsol relaxation, 3 runs (12 atoms, 320 k-points, spin-polarised): from 4 s (2 steps) to 14 s (12 steps) on 16 vCPUs (AMD EPYC), summing to 31 s.", "PBEsol single point with band energies (12 atoms, 784 k-points, bands at 354 k-points, spin-polarised): 8 s on 16 vCPUs (AMD EPYC).", "Together these used 8.8 vCPU-hours."]}}